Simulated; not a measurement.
{"formula": "Rb3NpF7", "space_group": "Cm", "property": "Bader charges", "method": {"name": "r²SCAN+U (U = 1 eV on Np), with Bader's analysis of the density", "program": "our DFT code", "known_error": "In our tests on over 100 crystals, our DFT code's and VASP's mean charges of an element differed by 0.01 e in the median, and by about 0.3 e at most, in perchlorates, where our DFT code's match a calculation with all the electrons."}, "notes": ["A Bader charge is not an oxidation state: in a salt it's usually smaller, and in an alloy it also counts how the atoms share the space.", "Our own script averages the atoms' charges, and gives any maximum of the density on a bond between two like atoms of a non-metal or metalloid to those atoms.", "The values leave out spin–orbit coupling.", "The remaining notes are on the crystal's structure and ground state.", "The ground state's moments on neptunium are the spins alone, without the orbital moments that spin–orbit coupling brings. The real moments on neptunium, and their order, may be quite different, or they may vanish.", "With spin–orbit coupling a gap in r²SCAN+U is usually too narrow, so it needn't be nearer the real one than the gap without.", "r²SCAN+U can choose the wrong magnetic order, or give one to a crystal that really has none."], "caution": "The crystal's structure or ground state is in some doubt; see the notes after the results.", "values": {"mean_charges_e": {"Rb": 0.91, "Np": 2.81, "F": -0.79}, "mean_basin_volumes_Å3": {"Rb": 26.2, "Np": 16.4, "F": 17.2}}, "structure": {"cell": {"a": 9.065, "b": 8.587, "c": 7.352, "beta": 124.57}, "sites": [["Rb", "2a", 0, 0, 0], ["Rb", "4b", 0.0027, 0.2639, 0.5181], ["Np", "2a", 0.4589, 0, 0.9856], ["F", "2a", 0.1507, 0, 0.7645], ["F", "2a", 0.3639, 0, 0.2081], ["F", "2a", 0.6379, 0, 0.8695], ["F", "4b", 0.1319, 0.3194, 0.23], ["F", "4b", 0.3689, 0.214, 0.7758]], "relaxed_in": "r²SCAN+U (U = 1 eV on Np)", "starting_structure": "a calculated one from the Alexandria database"}, "ground_state": {"method": "r²SCAN+U", "program": "our DFT code", "energy_above_hull_meV_per_atom": 3, "magnetic_order": "ferromagnetic", "kind_of_order_is_decided_in_this_method": false}, "notes_on_the_results": {"notes": ["The basins leave out 9% of the cell, where the density is under 0.001 electrons per bohr³.", "The remaining notes are on the crystal's structure and ground state.", "The magnetic order is undecided, since the lowest states are too close to rank with confidence."]}, "run_times": {"this_property": ["Our DFT code, r²SCAN+U single point with Bader charges (11 atoms, 180 k-points, spin-polarised): 27 s on 16 vCPUs (AMD EPYC)."]}}